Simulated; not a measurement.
{"formula": "V2Fe2Au", "space_group": "P4/mbm", "property": "magnetic ground state among collinear orders", "method": {"name": "r²SCAN", "program": "dft", "known_error": "On metals of V to Ni other than oxides and halides in our tests, it told rightly whether a magnet has a net moment or is an antiferromagnet in 82 of 96, made strong magnets' net moments 14% too large on average, and gave moments to 13 of 22 that have no magnetic order. Its competing phases and elements may have used any of our builds. Put on one zero, their energies agreed within 0.13 meV per atom in nine of ten, but about one magnetic run in fifty ended in another state."}, "notes": ["The moments are spins alone, and a site's is that within a sphere whose radius is about 0.4 of its atom's shortest bond.", "The values with spin–orbit coupling rest on a further run, with no atom moved and the spins started along c. All the others leave it out.", "Moments that are too large can reverse the polarisation's sign, as they do in iron.", "r²SCAN puts the magnetic metals Cr, Fe and Co too low in energy beside many of their compounds, so one that has been made can seem unstable, most of all where that element is among its competing phases.", "In our tests r²SCAN made most magnetic metals' net moments too large, a few by over half. A weak moment can be several times too large, and even a large one may not be real.", "r²SCAN's large moments on V made several metals' volumes over 5% too large in our tests."], "caution": "Some of these results are doubtful; see the notes after them.", "structure": {"cell": {"a": 6.933, "c": 2.843}, "sites": [["V", "4g", 0.1652, 0.6652, 0], ["Fe", "4h", 0.3696, 0.8696, 0.5], ["Au", "2b", 0, 0, 0.5]], "relaxed_in": "r²SCAN", "starting_structure": "a calculated one from the Alexandria database"}, "values": {"magnetic_order": "ferrimagnetic", "kind_of_order_is_decided_in_this_method": true, "net_moment_μB_per_formula_unit": 0.9, "magnetisation_T": 0.15, "site_moments_μB": {"V": -1.52, "Fe": 2.3}, "spin_polarisation_at_fermi_level_percent": -55, "with_spin_orbit": {"sizes_of_spin_moments_μB": {"V": 1.53, "Fe": 2.29}, "net_spin_moment_μB_per_formula_unit": 0.84}, "without_it_on_the_same_k_points": {"sizes_of_spin_moments_μB": {"V": 1.53, "Fe": 2.29}, "net_spin_moment_μB_per_formula_unit": 0.83}, "list_of_orders": [{"order": "the ground state's order (spins opposed in all of the Fe–V pairs at 2.46 Å, all at 2.50 Å, none of the Fe–Fe pairs at 2.56 Å, none at 2.84 Å and none at 3.85 Å)", "energy_meV_per_magnetic_atom": 0}, {"order": "spins opposed in none of the Fe–Fe pairs at 2.56 Å, all at 2.84 Å and none at 3.85 Å (no moment on V)", "energy_meV_per_magnetic_atom": 76}, {"order": "spins opposed in none of the Fe–V pairs at 2.46 Å, all at 2.50 Å, none of the Fe–Fe pairs at 2.56 Å, none at 2.84 Å and all at 3.85 Å (0.5 μB on V)", "energy_meV_per_magnetic_atom": 101}]}, "ground_state": {"method": "r²SCAN", "program": "dft", "energy_above_hull_meV_per_atom": 226}, "notes_on_the_results": {"notes": ["By their coarse meshes of k-points, the list's energies can be several meV off.", "The polarisation is averaged over about 0.1 eV, and is negative since it favours the minority spin.", "Spins are opposed in all of the Fe–V pairs at 2.46 Å and in all at 2.51 Å.", "This is the lowest state found from 52 collinear starts. The list's distances and energies, per V or Fe atom, are from rougher runs with fewer k-points, on the structure relaxed from parallel spins. Some spins of a parallel start turned over by themselves, so there is no relaxed parallel state to compare with. The list leaves out further states, from +112 up."]}}